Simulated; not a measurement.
{"material": "amorphous La₂Si₂O₇ on 4H-SiC", "family": "amorphous insulators on GaN and silicon carbide", "design": {"channel": "4H-SiC", "host": "La", "guest": "Si", "share": 0.5, "nitrogen": 0}, "what": "one periodic stack of amorphous La₂Si₂O₇ and 4H-SiC(0001), with two interfaces", "formula": "La18C120H24O75Si138", "method": "Quenched from the melt with the learned potential PET-MAD, and partly relaxed in r²SCAN with the channel's inner planes held. The barriers use this stack's line-up, HSE06 edges for the channel, and dielectric-dependent PBE0 edges for the vibrating glass. The channel is two mirrored halves, whose backs are capped with hydrogen and face each other across a gap.", "check_against_measurements": {"summary": "Barriers for holes were compared with 18 photoemission values from three groups, mostly of simple oxides on GaN. A change of insulator within one group's values was 0.63 eV off, against 1.03 eV for predicting no change, but among the metal oxides alone it was hardly better than predicting no change. Barriers for electrons failed the same check (1.6 eV off, no better than no change), and oxynitrides, the interface's own dipole and the other properties are unchecked.", "properties": {"barrier for holes": {"bar": "missed, with an error in a change of 0.63 eV, where 0.5 was allowed and predicting no change gives 1.03", "least_change_taken_as_resolved": "0.65 eV"}}, "failed": {"barrier for electrons": "an error in a change of 1.63 eV, against a bar of 0.50 and 1.60 for predicting no change"}}, "known_limit": "Against 12 measured cases on GaN and SiC, ten of this method's conduction edges were within about 0.8 eV, as often high as low. MgO's was about 3 eV too low, and that of an oxide of Al and Ti 1.5 eV too high. So a change in the barrier for electrons between insulators was no better than predicting none.", "caveats": ["By our own rule, a cell is partly crystallised if its cations' strongest Bragg peak is over half a perfect crystal's. Glassy ones have 0.15 to 0.4 of it, and some lie between.", "The hybrid's gaps of these glasses can miss those of real films by about 2 eV either way. Silica's is 9.9 eV against a measured 8.9 (Afanas'ev and Stesmans, 2000), and MgO's barriers on GaN are 2.3 eV for holes and 0.1 for electrons, against a measured 1.2 and 2.8 (Supardan and colleagues, 2019)."], "against_photoemission": "This very pair wasn't compared. In the check's SiO₂ on 4H-SiC, the insulator's conduction edge over the channel's valence edge is 0.13 eV above one group's measured value, and the barrier for holes is 0.88 eV above one group's measured value. This design may miss by another amount.", "quench_ps": 14.1, "partly_crystallised": false, "strongest_bragg_peak_of_the_cations": 0.3, "barriers_ev": {"electrons": 1.789, "holes": 1.828}, "r2scan_gap_at_one_k_point_ev": 1.792, "largest_force_left_ev_angstrom": 0.101, "structure_from_learned_potential": {"lattice_angstrom": [[9.228, 5.328, 0.0], [-9.228, 5.328, 0.0], [0.0, 0.0, 47.892]], "sites_fractional": [["Si", 0.0011, 0.5033, 0.571], ["Si", 0.1679, 0.8329, 0.5714], ["Si", 0.0098, 0.0079, 0.5758], ["Si", 0.1649, 0.337, 0.572], ["Si", 0.3339, 0.6668, 0.5706], ["Si", 0.338, 0.173, 0.5722], ["Si", 0.5008, 0.5026, 0.5709], ["Si", 0.6668, 0.8344, 0.5712], ["Si", 0.4942, 0.9984, 0.572], ["Si", 0.6734, 0.3403, 0.5735], ["Si", 0.8303, 0.6712, 0.5718], ["Si", 0.8278, 0.1648, 0.5712], ["C", 0.1675, 0.6668, 0.5579], ["C", 0.3318, 0.0019, 0.5586], ["C", 0.1689, 0.1708, 0.5598], ["C", 0.334, 0.5012, 0.5586], ["C", 0.501, 0.836, 0.5587], ["C", 0.5063, 0.3386, 0.5594], ["C", 0.666, 0.669, 0.5575], ["C", 0.8379, 0.0013, 0.5605], ["C", 0.6617, 0.168, 0.5597], ["C", 0.8347, 0.5053, 0.5592], ["C", 0.0011, 0.8369, 0.5609], ["C", 0.9957, 0.3331, 0.5589], ["Si", 0.1667, 0.6665, 0.519], ["Si", 0.3331, 0.0004, 0.5195], ["Si", 0.1664, 0.1667, 0.5201], ["Si", 0.3335, 0.5001, 0.5193], ["Si", 0.5002, 0.8339, 0.5193], ["Si", 0.5016, 0.3342, 0.5198], ["Si", 0.6664, 0.6669, 0.5189], ["Si", 0.8351, 0.0002, 0.5202], ["Si", 0.6651, 0.167, 0.5198], ["Si", 0.833, 0.5007, 0.5196], ["Si", 0.0002, 0.8346, 0.5203], ["Si", 0.9991, 0.3331, 0.5195], ["C", 0.1667, 0.5, 0.5066], ["C", 0.3333, 0.8333, 0.5066], ["C", 0.1667, 1.0, 0.5066], ["C", 0.3333, 0.3333, 0.5066], ["C", 0.5, 0.6667, 0.5066], ["C", 0.5, 0.1667, 0.5066], ["C", 0.6667, 0.5, 0.5066], ["C", 0.8333, 0.8333, 0.5066], ["C", 0.6667, 1.0, 0.5066], ["C", 0.8333, 0.3333, 0.5066], ["C", 0.0, 0.6667, 0.5066], ["C", 0.0, 0.1667, 0.5066], ["Si", 0.1667, 0.5, 0.4671], ["Si", 0.3333, 0.8333, 0.4671], ["Si", 0.1667, 1.0, 0.4671], ["Si", 0.3333, 0.3333, 0.4671], ["Si", 0.5, 0.6667, 0.4671], ["Si", 0.5, 0.1667, 0.4671], ["Si", 0.6667, 0.5, 0.4671], ["Si", 0.8333, 0.8333, 0.4671], ["Si", 0.6667, 1.0, 0.4671], ["Si", 0.8333, 0.3333, 0.4671], ["Si", 0.0, 0.6667, 0.4671], ["Si", 0.0, 0.1667, 0.4671], ["C", 0.1667, 0.6667, 0.4539], ["C", 0.3333, 0.0, 0.4539], ["C", 0.1667, 0.1667, 0.4539], ["C", 0.3333, 0.5, 0.4539], ["C", 0.5, 0.8333, 0.4539], ["C", 0.5, 0.3333, 0.4539], ["C", 0.6667, 0.6667, 0.4539], ["C", 0.8333, 0.0, 0.4539], ["C", 0.6667, 0.1667, 0.4539], ["C", 0.8333, 0.5, 0.4539], ["C", 0.0, 0.8333, 0.4539], ["C", 0.0, 0.3333, 0.4539], ["Si", 0.1667, 0.6667, 0.4145], ["Si", 0.3333, 0.0, 0.4145], ["Si", 0.1667, 0.1667, 0.4145], ["Si", 0.3333, 0.5, 0.4145], ["Si", 0.5, 0.8333, 0.4145], ["Si", 0.5, 0.3333, 0.4145], ["Si", 0.6667, 0.6667, 0.4145], ["Si", 0.8333, 0.0, 0.4145], ["Si", 0.6667, 0.1667, 0.4145], ["Si", 0.8333, 0.5, 0.4145], ["Si", 0.0, 0.8333, 0.4145], ["Si", 0.0, 0.3333, 0.4145], ["C", 1.0, 0.5, 0.4015], ["C", 0.1667, 0.8333, 0.4015], ["C", 0.0, 0.0, 0.4015], ["C", 0.1667, 0.3333, 0.4015], ["C", 0.3333, 0.6667, 0.4015], ["C", 0.3333, 0.1667, 0.4015], ["C", 0.5, 0.5, 0.4015], ["C", 0.6667, 0.8333, 0.4015], ["C", 0.5, 1.0, 0.4015], ["C", 0.6667, 0.3333, 0.4015], ["C", 0.8333, 0.6667, 0.4015], ["C", 0.8333, 0.1667, 0.4015], ["Si", 1.0, 0.5, 0.3619], ["Si", 0.1667, 0.8333, 0.3619], ["Si", 0.0, 0.0, 0.3619], ["Si", 0.1667, 0.3333, 0.3619], ["Si", 0.3333, 0.6667, 0.3619], ["Si", 0.3333, 0.1667, 0.3619], ["Si", 0.5, 0.5, 0.3619], ["Si", 0.6667, 0.8333, 0.3619], ["Si", 0.5, 1.0, 0.3619], ["Si", 0.6667, 0.3333, 0.3619], ["Si", 0.8333, 0.6667, 0.3619], ["Si", 0.8333, 0.1667, 0.3619], ["C", 0.1667, 0.6667, 0.3487], ["C", 0.3333, 0.0, 0.3487], ["C", 0.1667, 0.1667, 0.3487], ["C", 0.3333, 0.5, 0.3487], ["C", 0.5, 0.8333, 0.3487], ["C", 0.5, 0.3333, 0.3487], ["C", 0.6667, 0.6667, 0.3487], ["C", 0.8333, 0.0, 0.3487], ["C", 0.6667, 0.1667, 0.3487], ["C", 0.8333, 0.5, 0.3487], ["C", 0.0, 0.8333, 0.3487], ["C", 0.0, 0.3333, 0.3487], ["H", 0.1667, 0.6667, 0.3264], ["H", 0.3333, 0.0, 0.3264], ["H", 0.1667, 0.1667, 0.3264], ["H", 0.3333, 0.5, 0.3264], ["H", 0.5, 0.8333, 0.3264], ["H", 0.5, 0.3333, 0.3264], ["H", 0.6667, 0.6667, 0.3264], ["H", 0.8333, 0.0, 0.3264], ["H", 0.6667, 0.1667, 0.3264], ["H", 0.8333, 0.5, 0.3264], ["H", 0.0, 0.8333, 0.3264], ["H", 0.0, 0.3333, 0.3264], ["Si", 0.9943, 0.4982, 0.9993], ["Si", 0.1609, 0.8295, 0.9998], ["Si", 0.9958, 0.0025, 0.9992], ["Si", 0.1658, 0.3383, 0.9992], ["Si", 0.3279, 0.6704, 0.9995], ["Si", 0.3373, 0.1687, 0.9992], ["Si", 0.5019, 0.5027, 0.9983], ["Si", 0.6611, 0.8349, 0.0001], ["Si", 0.4953, 0.9985, 0.0045], ["Si", 0.6673, 0.3396, 0.9983], ["Si", 0.832, 0.6722, 0.9997], ["Si", 0.8309, 0.1661, 0.0], ["C", 0.1623, 0.6657, 0.0132], ["C", 0.3271, 0.9979, 0.0135], ["C", 0.1675, 0.1693, 0.0117], ["C", 0.3346, 0.5053, 0.0119], ["C", 0.4945, 0.8314, 0.0142], ["C", 0.5004, 0.3359, 0.0126], ["C", 0.6645, 0.6691, 0.013], ["C", 0.8299, 0.0002, 0.0135], ["C", 0.6648, 0.1701, 0.0129], ["C", 0.8311, 0.5032, 0.0128], ["C", 0.9999, 0.8372, 0.0128], ["C", 0.9971, 0.333, 0.0132], ["Si", 0.1658, 0.6662, 0.0525], ["Si", 0.332, 0.9995, 0.0529], ["Si", 0.1669, 0.1672, 0.0518], ["Si", 0.3339, 0.5012, 0.0519], ["Si", 0.4989, 0.8324, 0.0532], ["Si", 0.5004, 0.3343, 0.0521], ["Si", 0.6662, 0.6667, 0.0523], ["Si", 0.8331, 0.0, 0.0526], ["Si", 0.6664, 0.1676, 0.0526], ["Si", 0.8326, 0.5003, 0.0522], ["Si", 0.0001, 0.8341, 0.0523], ["Si", 0.9995, 0.3332, 0.0523], ["C", 0.1667, 0.5, 0.0656], ["C", 0.3333, 0.8333, 0.0656], ["C", 0.1667, 1.0, 0.0656], ["C", 0.3333, 0.3333, 0.0656], ["C", 0.5, 0.6667, 0.0656], ["C", 0.5, 0.1667, 0.0656], ["C", 0.6667, 0.5, 0.0656], ["C", 0.8333, 0.8333, 0.0656], ["C", 0.6667, 1.0, 0.0656], ["C", 0.8333, 0.3333, 0.0656], ["C", 0.0, 0.6667, 0.0656], ["C", 0.0, 0.1667, 0.0656], ["Si", 0.1667, 0.5, 0.1051], ["Si", 0.3333, 0.8333, 0.1051], ["Si", 0.1667, 1.0, 0.1051], ["Si", 0.3333, 0.3333, 0.1051], ["Si", 0.5, 0.6667, 0.1051], ["Si", 0.5, 0.1667, 0.1051], ["Si", 0.6667, 0.5, 0.1051], ["Si", 0.8333, 0.8333, 0.1051], ["Si", 0.6667, 1.0, 0.1051], ["Si", 0.8333, 0.3333, 0.1051], ["Si", 0.0, 0.6667, 0.1051], ["Si", 0.0, 0.1667, 0.1051], ["C", 0.1667, 0.6667, 0.1183], ["C", 0.3333, 0.0, 0.1183], ["C", 0.1667, 0.1667, 0.1183], ["C", 0.3333, 0.5, 0.1183], ["C", 0.5, 0.8333, 0.1183], ["C", 0.5, 0.3333, 0.1183], ["C", 0.6667, 0.6667, 0.1183], ["C", 0.8333, 0.0, 0.1183], ["C", 0.6667, 0.1667, 0.1183], ["C", 0.8333, 0.5, 0.1183], ["C", 0.0, 0.8333, 0.1183], ["C", 0.0, 0.3333, 0.1183], ["Si", 0.1667, 0.6667, 0.1577], ["Si", 0.3333, 0.0, 0.1577], ["Si", 0.1667, 0.1667, 0.1577], ["Si", 0.3333, 0.5, 0.1577], ["Si", 0.5, 0.8333, 0.1577], ["Si", 0.5, 0.3333, 0.1577], ["Si", 0.6667, 0.6667, 0.1577], ["Si", 0.8333, 0.0, 0.1577], ["Si", 0.6667, 0.1667, 0.1577], ["Si", 0.8333, 0.5, 0.1577], ["Si", 0.0, 0.8333, 0.1577], ["Si", 0.0, 0.3333, 0.1577], ["C", 1.0, 0.5, 0.1708], ["C", 0.1667, 0.8333, 0.1708], ["C", 0.0, 0.0, 0.1708], ["C", 0.1667, 0.3333, 0.1708], ["C", 0.3333, 0.6667, 0.1708], ["C", 0.3333, 0.1667, 0.1708], ["C", 0.5, 0.5, 0.1708], ["C", 0.6667, 0.8333, 0.1708], ["C", 0.5, 1.0, 0.1708], ["C", 0.6667, 0.3333, 0.1708], ["C", 0.8333, 0.6667, 0.1708], ["C", 0.8333, 0.1667, 0.1708], ["Si", 1.0, 0.5, 0.2103], ["Si", 0.1667, 0.8333, 0.2103], ["Si", 0.0, 0.0, 0.2103], ["Si", 0.1667, 0.3333, 0.2103], ["Si", 0.3333, 0.6667, 0.2103], ["Si", 0.3333, 0.1667, 0.2103], ["Si", 0.5, 0.5, 0.2103], ["Si", 0.6667, 0.8333, 0.2103], ["Si", 0.5, 1.0, 0.2103], ["Si", 0.6667, 0.3333, 0.2103], ["Si", 0.8333, 0.6667, 0.2103], ["Si", 0.8333, 0.1667, 0.2103], ["C", 0.1667, 0.6667, 0.2235], ["C", 0.3333, 0.0, 0.2235], ["C", 0.1667, 0.1667, 0.2235], ["C", 0.3333, 0.5, 0.2235], ["C", 0.5, 0.8333, 0.2235], ["C", 0.5, 0.3333, 0.2235], ["C", 0.6667, 0.6667, 0.2235], ["C", 0.8333, 0.0, 0.2235], ["C", 0.6667, 0.1667, 0.2235], ["C", 0.8333, 0.5, 0.2235], ["C", 0.0, 0.8333, 0.2235], ["C", 0.0, 0.3333, 0.2235], ["H", 0.1667, 0.6667, 0.2458], ["H", 0.3333, 0.0, 0.2458], ["H", 0.1667, 0.1667, 0.2458], ["H", 0.3333, 0.5, 0.2458], ["H", 0.5, 0.8333, 0.2458], ["H", 0.5, 0.3333, 0.2458], ["H", 0.6667, 0.6667, 0.2458], ["H", 0.8333, 0.0, 0.2458], ["H", 0.6667, 0.1667, 0.2458], ["H", 0.8333, 0.5, 0.2458], ["H", 0.0, 0.8333, 0.2458], ["H", 0.0, 0.3333, 0.2458], ["O", 0.5428, 0.9134, 0.8574], ["O", 0.3423, 0.8925, 0.925], ["La", 0.1931, 0.4486, 0.6465], ["Si", 0.1345, 0.5306, 0.7181], ["La", 0.4605, 0.1904, 0.6457], ["O", 0.5962, 0.3219, 0.6871], ["Si", 0.8377, 0.4636, 0.8122], ["O", 0.64, 0.8415, 0.967], ["Si", 0.412, 0.2445, 0.8264], ["La", 0.1751, 0.0622, 0.9335], ["La", 0.1667, 0.2491, 0.8698], ["Si", 0.1082, 0.0627, 0.6421], ["O", 0.2884, 0.7899, 0.8341], ["O", 0.9118, 0.1307, 0.6995], ["O", 0.5184, 0.1622, 0.9013], ["O", 0.9837, 0.954, 0.666], ["O", 0.9659, 0.4359, 0.7312], ["La", 0.4759, 0.0835, 0.7718], ["O", 0.7025, 0.6027, 0.6996], ["O", 0.2325, 0.4548, 0.7238], ["O", 0.1618, 0.8179, 0.965], ["O", 0.1691, 0.3541, 0.9657], ["O", 0.2071, 0.6823, 0.7354], ["O", 0.0675, 0.825, 0.8619], ["Si", 0.7787, 0.1515, 0.6373], ["O", 0.2802, 0.0771, 0.8256], ["O", 0.2214, 0.0056, 0.6485], ["O", 0.9905, 0.4955, 0.9659], ["O", 0.9966, 0.512, 0.6053], ["O", 0.7224, 0.434, 0.7355], ["O", 0.6016, 0.6897, 0.9144], ["O", 0.6709, 0.3379, 0.964], ["O", 0.8025, 0.6725, 0.6061], ["O", 0.5214, 0.9577, 0.8029], ["La", 0.1074, 0.5727, 0.8687], ["O", 0.9917, 0.3333, 0.8764], ["O", 0.1047, 0.8394, 0.714], ["La", 0.3334, 0.9695, 0.8737], ["O", 0.5158, 0.5217, 0.6055], ["O", 0.794, 0.1459, 0.6042], ["O", 0.8325, 0.6863, 0.9663], ["O", 0.2391, 0.0973, 0.8884], ["O", 0.9505, 0.009, 0.8704], ["O", 0.7844, 0.7261, 0.8628], ["La", 0.7503, 0.2172, 0.7035], ["O", 0.4656, 0.9694, 0.6066], ["Si", 0.2333, 0.7483, 0.9431], ["Si", 0.1319, 0.7816, 0.7424], ["O", 0.985, 0.0027, 0.9653], ["O", 0.3196, 0.6881, 0.9643], ["Si", 0.6325, 0.6886, 0.6842], ["O", 0.6366, 0.1258, 0.6536], ["O", 0.9382, 0.8271, 0.91], ["O", 0.4914, 0.2906, 0.7961], ["O", 0.7278, 0.8571, 0.6907], ["O", 0.5133, 0.2438, 0.8531], ["O", 0.8402, 0.4007, 0.7803], ["La", 0.7293, 0.5562, 0.9294], ["O", 0.161, 0.3563, 0.6049], ["O", 0.5928, 0.1032, 0.734], ["Si", 0.6164, 0.4357, 0.7106], ["O", 0.4573, 0.3981, 0.7225], ["Si", 0.3248, 0.8187, 0.6191], ["La", 0.0801, 0.764, 0.6691], ["O", 0.8261, 0.0416, 0.6486], ["Si", 0.6557, 0.6685, 0.6181], ["La", 0.9812, 0.3324, 0.9332], ["Si", 0.4621, 0.8396, 0.8275], ["La", 0.5422, 0.6373, 0.8671], ["Si", 0.8694, 0.0014, 0.6786], ["O", 0.1593, 0.2708, 0.9164], ["O", 0.2181, 0.8944, 0.7672], ["La", 0.7526, 0.169, 0.8658], ["O", 0.6577, 0.8113, 0.6054], ["O", 0.4871, 0.7024, 0.8212], ["La", 0.0941, 0.8162, 0.8126], ["O", 0.8189, 0.1596, 0.9662], ["O", 0.8963, 0.3257, 0.6442], ["O", 0.7765, 0.3228, 0.8312], ["O", 0.3554, 0.1564, 0.9658], ["O", 0.331, 0.6785, 0.6051], ["O", 0.1786, 0.229, 0.6518], ["O", 0.2971, 0.5365, 0.88], ["Si", 0.9365, 0.85, 0.8758], ["O", 0.5006, 0.4116, 0.8954], ["O", 0.9719, 0.6627, 0.757], ["Si", 0.8764, 0.4888, 0.7518], ["Si", 0.8627, 0.4464, 0.6278], ["O", 0.0055, 0.5768, 0.822], ["La", 0.5429, 0.5437, 0.795], ["Si", 0.5687, 0.3147, 0.8849], ["O", 0.1832, 0.8204, 0.6052], ["Si", 0.4077, 0.5224, 0.7257], ["O", 0.301, 0.7865, 0.6512], ["O", 0.0337, 0.0189, 0.6101], ["O", 0.3603, 0.189, 0.6051], ["O", 0.5094, 0.5015, 0.9643], ["O", 0.7549, 0.1096, 0.9131], ["O", 0.4783, 0.6034, 0.7541], ["La", 0.7874, 0.9178, 0.9305], ["O", 0.706, 0.3578, 0.6089], ["O", 0.8747, 0.5589, 0.6503], ["O", 0.7616, 0.5632, 0.8075], ["O", 0.7428, 0.4017, 0.8899], ["La", 0.5774, 0.1031, 0.9442], ["O", 0.1466, 0.6193, 0.9204], ["O", 0.6279, 0.6585, 0.651], ["La", 0.3571, 0.5116, 0.9309], ["O", 0.4672, 0.6178, 0.6962], ["O", 0.381, 0.377, 0.8336], ["O", 0.1139, 0.5443, 0.6854]]}, "structure_after_r2scan": {"lattice_angstrom": [[9.228, 5.328, 0.0], [-9.228, 5.328, 0.0], [0.0, 0.0, 47.892]], "sites_fractional": [["Si", 0.0021, 0.5009, 0.5709], ["Si", 0.1688, 0.8301, 0.5715], ["Si", 0.0126, 0.0053, 0.5756], ["Si", 0.1652, 0.334, 0.5721], ["Si", 0.3347, 0.6644, 0.5704], ["Si", 0.3401, 0.1712, 0.5727], ["Si", 0.5014, 0.5007, 0.5713], ["Si", 0.6683, 0.8327, 0.5715], ["Si", 0.495, 0.9957, 0.5722], ["Si", 0.6749, 0.3379, 0.5736], ["Si", 0.8315, 0.6686, 0.5718], ["Si", 0.8294, 0.1619, 0.5714], ["C", 0.1682, 0.6646, 0.5579], ["C", 0.3326, 0.9999, 0.5589], ["C", 0.1709, 0.1692, 0.5598], ["C", 0.3344, 0.4988, 0.5588], ["C", 0.5023, 0.834, 0.5588], ["C", 0.5076, 0.3371, 0.5597], ["C", 0.6668, 0.6671, 0.5577], ["C", 0.8395, 0.9992, 0.5605], ["C", 0.6632, 0.1657, 0.5599], ["C", 0.8357, 0.5032, 0.5592], ["C", 0.0023, 0.8343, 0.5608], ["C", 0.9963, 0.3309, 0.5589], ["Si", 0.1667, 0.6661, 0.5191], ["Si", 0.3331, 0.0001, 0.5197], ["Si", 0.1669, 0.1665, 0.5202], ["Si", 0.3336, 0.4996, 0.5195], ["Si", 0.5005, 0.8336, 0.5194], ["Si", 0.5019, 0.3341, 0.52], ["Si", 0.6665, 0.6665, 0.5191], ["Si", 0.8354, 0.9997, 0.5203], ["Si", 0.6651, 0.1666, 0.52], ["Si", 0.833, 0.5003, 0.5197], ["Si", 0.0005, 0.834, 0.5203], ["Si", 0.9991, 0.3325, 0.5196], ["C", 0.1667, 0.5, 0.5066], ["C", 0.3333, 0.8333, 0.5066], ["C", 0.1667, 1.0, 0.5066], ["C", 0.3333, 0.3333, 0.5066], ["C", 0.5, 0.6667, 0.5066], ["C", 0.5, 0.1667, 0.5066], ["C", 0.6667, 0.5, 0.5066], ["C", 0.8333, 0.8333, 0.5066], ["C", 0.6667, 1.0, 0.5066], ["C", 0.8333, 0.3333, 0.5066], ["C", 0.0, 0.6667, 0.5066], ["C", 0.0, 0.1667, 0.5066], ["Si", 0.1667, 0.5, 0.4671], ["Si", 0.3333, 0.8333, 0.4671], ["Si", 0.1667, 1.0, 0.4671], ["Si", 0.3333, 0.3333, 0.4671], ["Si", 0.5, 0.6667, 0.4671], ["Si", 0.5, 0.1667, 0.4671], ["Si", 0.6667, 0.5, 0.4671], ["Si", 0.8333, 0.8333, 0.4671], ["Si", 0.6667, 1.0, 0.4671], ["Si", 0.8333, 0.3333, 0.4671], ["Si", 0.0, 0.6667, 0.4671], ["Si", 0.0, 0.1667, 0.4671], ["C", 0.1667, 0.6667, 0.4539], ["C", 0.3333, 0.0, 0.4539], ["C", 0.1667, 0.1667, 0.4539], ["C", 0.3333, 0.5, 0.4539], ["C", 0.5, 0.8333, 0.4539], ["C", 0.5, 0.3333, 0.4539], ["C", 0.6667, 0.6667, 0.4539], ["C", 0.8333, 0.0, 0.4539], ["C", 0.6667, 0.1667, 0.4539], ["C", 0.8333, 0.5, 0.4539], ["C", 0.0, 0.8333, 0.4539], ["C", 0.0, 0.3333, 0.4539], ["Si", 0.1667, 0.6667, 0.4145], ["Si", 0.3333, 0.0, 0.4145], ["Si", 0.1667, 0.1667, 0.4145], ["Si", 0.3333, 0.5, 0.4145], ["Si", 0.5, 0.8333, 0.4145], ["Si", 0.5, 0.3333, 0.4145], ["Si", 0.6667, 0.6667, 0.4145], ["Si", 0.8333, 0.0, 0.4145], ["Si", 0.6667, 0.1667, 0.4145], ["Si", 0.8333, 0.5, 0.4145], ["Si", 0.0, 0.8333, 0.4145], ["Si", 0.0, 0.3333, 0.4145], ["C", 1.0, 0.5, 0.4015], ["C", 0.1667, 0.8333, 0.4015], ["C", 0.0, 0.0, 0.4015], ["C", 0.1667, 0.3333, 0.4015], ["C", 0.3333, 0.6667, 0.4015], ["C", 0.3333, 0.1667, 0.4015], ["C", 0.5, 0.5, 0.4015], ["C", 0.6667, 0.8333, 0.4015], ["C", 0.5, 1.0, 0.4015], ["C", 0.6667, 0.3333, 0.4015], ["C", 0.8333, 0.6667, 0.4015], ["C", 0.8333, 0.1667, 0.4015], ["Si", 1.0, 0.5, 0.3619], ["Si", 0.1667, 0.8333, 0.3619], ["Si", 0.0, 0.0, 0.3619], ["Si", 0.1667, 0.3333, 0.3619], ["Si", 0.3333, 0.6667, 0.3619], ["Si", 0.3333, 0.1667, 0.3619], ["Si", 0.5, 0.5, 0.3619], ["Si", 0.6667, 0.8333, 0.3619], ["Si", 0.5, 1.0, 0.3619], ["Si", 0.6667, 0.3333, 0.3619], ["Si", 0.8333, 0.6667, 0.3619], ["Si", 0.8333, 0.1667, 0.3619], ["C", 0.1667, 0.6667, 0.3487], ["C", 0.3333, 0.0, 0.3487], ["C", 0.1667, 0.1667, 0.3487], ["C", 0.3333, 0.5, 0.3487], ["C", 0.5, 0.8333, 0.3487], ["C", 0.5, 0.3333, 0.3487], ["C", 0.6667, 0.6667, 0.3487], ["C", 0.8333, 0.0, 0.3487], ["C", 0.6667, 0.1667, 0.3487], ["C", 0.8333, 0.5, 0.3487], ["C", 0.0, 0.8333, 0.3487], ["C", 0.0, 0.3333, 0.3487], ["H", 0.1667, 0.6667, 0.3264], ["H", 0.3333, 0.0, 0.3264], ["H", 0.1667, 0.1667, 0.3264], ["H", 0.3333, 0.5, 0.3264], ["H", 0.5, 0.8333, 0.3264], ["H", 0.5, 0.3333, 0.3264], ["H", 0.6667, 0.6667, 0.3264], ["H", 0.8333, 0.0, 0.3264], ["H", 0.6667, 0.1667, 0.3264], ["H", 0.8333, 0.5, 0.3264], ["H", 0.0, 0.8333, 0.3264], ["H", 0.0, 0.3333, 0.3264], ["Si", 0.9921, 0.4948, 0.9983], ["Si", 0.16, 0.8234, 0.9997], ["Si", 0.999, 0.0015, 0.9989], ["Si", 0.1663, 0.337, 0.9994], ["Si", 0.327, 0.6653, 0.0001], ["Si", 0.337, 0.1677, 0.9995], ["Si", 0.5022, 0.4996, 0.999], ["Si", 0.6627, 0.8364, 0.9998], ["Si", 0.4957, 0.9978, 0.0098], ["Si", 0.6645, 0.3346, 0.9983], ["Si", 0.8307, 0.6717, 0.9992], ["Si", 0.835, 0.1651, 0.0005], ["C", 0.1612, 0.6612, 0.0131], ["C", 0.3267, 0.9949, 0.0134], ["C", 0.168, 0.1684, 0.0119], ["C", 0.3352, 0.5029, 0.0124], ["C", 0.4943, 0.83, 0.0142], ["C", 0.5003, 0.3331, 0.0131], ["C", 0.6642, 0.6695, 0.0128], ["C", 0.8323, 0.9988, 0.0134], ["C", 0.6651, 0.1665, 0.0129], ["C", 0.8295, 0.5011, 0.0121], ["C", 0.0008, 0.8348, 0.0125], ["C", 0.9978, 0.3327, 0.0133], ["Si", 0.1647, 0.6646, 0.0523], ["Si", 0.3308, 0.9987, 0.0535], ["Si", 0.1669, 0.1675, 0.0517], ["Si", 0.3336, 0.5004, 0.052], ["Si", 0.4989, 0.8313, 0.0538], ["Si", 0.5004, 0.3341, 0.0522], ["Si", 0.6665, 0.6671, 0.052], ["Si", 0.8341, 0.9996, 0.0524], ["Si", 0.6675, 0.1679, 0.0533], ["Si", 0.8323, 0.5004, 0.0517], ["Si", 0.9999, 0.8332, 0.052], ["Si", 0.0, 0.3332, 0.0523], ["C", 0.1667, 0.5, 0.0656], ["C", 0.3333, 0.8333, 0.0656], ["C", 0.1667, 1.0, 0.0656], ["C", 0.3333, 0.3333, 0.0656], ["C", 0.5, 0.6667, 0.0656], ["C", 0.5, 0.1667, 0.0656], ["C", 0.6667, 0.5, 0.0656], ["C", 0.8333, 0.8333, 0.0656], ["C", 0.6667, 1.0, 0.0656], ["C", 0.8333, 0.3333, 0.0656], ["C", 0.0, 0.6667, 0.0656], ["C", 0.0, 0.1667, 0.0656], ["Si", 0.1667, 0.5, 0.1051], ["Si", 0.3333, 0.8333, 0.1051], ["Si", 0.1667, 1.0, 0.1051], ["Si", 0.3333, 0.3333, 0.1051], ["Si", 0.5, 0.6667, 0.1051], ["Si", 0.5, 0.1667, 0.1051], ["Si", 0.6667, 0.5, 0.1051], ["Si", 0.8333, 0.8333, 0.1051], ["Si", 0.6667, 1.0, 0.1051], ["Si", 0.8333, 0.3333, 0.1051], ["Si", 0.0, 0.6667, 0.1051], ["Si", 0.0, 0.1667, 0.1051], ["C", 0.1667, 0.6667, 0.1183], ["C", 0.3333, 0.0, 0.1183], ["C", 0.1667, 0.1667, 0.1183], ["C", 0.3333, 0.5, 0.1183], ["C", 0.5, 0.8333, 0.1183], ["C", 0.5, 0.3333, 0.1183], ["C", 0.6667, 0.6667, 0.1183], ["C", 0.8333, 0.0, 0.1183], ["C", 0.6667, 0.1667, 0.1183], ["C", 0.8333, 0.5, 0.1183], ["C", 0.0, 0.8333, 0.1183], ["C", 0.0, 0.3333, 0.1183], ["Si", 0.1667, 0.6667, 0.1577], ["Si", 0.3333, 0.0, 0.1577], ["Si", 0.1667, 0.1667, 0.1577], ["Si", 0.3333, 0.5, 0.1577], ["Si", 0.5, 0.8333, 0.1577], ["Si", 0.5, 0.3333, 0.1577], ["Si", 0.6667, 0.6667, 0.1577], ["Si", 0.8333, 0.0, 0.1577], ["Si", 0.6667, 0.1667, 0.1577], ["Si", 0.8333, 0.5, 0.1577], ["Si", 0.0, 0.8333, 0.1577], ["Si", 0.0, 0.3333, 0.1577], ["C", 1.0, 0.5, 0.1708], ["C", 0.1667, 0.8333, 0.1708], ["C", 0.0, 0.0, 0.1708], ["C", 0.1667, 0.3333, 0.1708], ["C", 0.3333, 0.6667, 0.1708], ["C", 0.3333, 0.1667, 0.1708], ["C", 0.5, 0.5, 0.1708], ["C", 0.6667, 0.8333, 0.1708], ["C", 0.5, 1.0, 0.1708], ["C", 0.6667, 0.3333, 0.1708], ["C", 0.8333, 0.6667, 0.1708], ["C", 0.8333, 0.1667, 0.1708], ["Si", 1.0, 0.5, 0.2103], ["Si", 0.1667, 0.8333, 0.2103], ["Si", 0.0, 0.0, 0.2103], ["Si", 0.1667, 0.3333, 0.2103], ["Si", 0.3333, 0.6667, 0.2103], ["Si", 0.3333, 0.1667, 0.2103], ["Si", 0.5, 0.5, 0.2103], ["Si", 0.6667, 0.8333, 0.2103], ["Si", 0.5, 1.0, 0.2103], ["Si", 0.6667, 0.3333, 0.2103], ["Si", 0.8333, 0.6667, 0.2103], ["Si", 0.8333, 0.1667, 0.2103], ["C", 0.1667, 0.6667, 0.2235], ["C", 0.3333, 0.0, 0.2235], ["C", 0.1667, 0.1667, 0.2235], ["C", 0.3333, 0.5, 0.2235], ["C", 0.5, 0.8333, 0.2235], ["C", 0.5, 0.3333, 0.2235], ["C", 0.6667, 0.6667, 0.2235], ["C", 0.8333, 0.0, 0.2235], ["C", 0.6667, 0.1667, 0.2235], ["C", 0.8333, 0.5, 0.2235], ["C", 0.0, 0.8333, 0.2235], ["C", 0.0, 0.3333, 0.2235], ["H", 0.1667, 0.6667, 0.2458], ["H", 0.3333, 0.0, 0.2458], ["H", 0.1667, 0.1667, 0.2458], ["H", 0.3333, 0.5, 0.2458], ["H", 0.5, 0.8333, 0.2458], ["H", 0.5, 0.3333, 0.2458], ["H", 0.6667, 0.6667, 0.2458], ["H", 0.8333, 0.0, 0.2458], ["H", 0.6667, 0.1667, 0.2458], ["H", 0.8333, 0.5, 0.2458], ["H", 0.0, 0.8333, 0.2458], ["H", 0.0, 0.3333, 0.2458], ["O", 0.5554, 0.8728, 0.8609], ["O", 0.346, 0.8794, 0.9261], ["La", 0.2092, 0.4426, 0.6464], ["Si", 0.154, 0.5105, 0.7178], ["La", 0.4727, 0.1831, 0.6454], ["O", 0.618, 0.3155, 0.6867], ["Si", 0.8523, 0.4363, 0.8126], ["O", 0.6403, 0.8546, 0.9669], ["Si", 0.4349, 0.2191, 0.8277], ["La", 0.1852, 0.039, 0.9331], ["La", 0.1845, 0.2313, 0.8704], ["Si", 0.1247, 0.0576, 0.641], ["O", 0.3068, 0.7605, 0.8352], ["O", 0.9373, 0.1281, 0.6996], ["O", 0.5337, 0.1376, 0.9028], ["O", 0.0003, 0.9492, 0.6651], ["O", 0.9899, 0.4162, 0.7326], ["La", 0.5087, 0.0599, 0.7745], ["O", 0.727, 0.6001, 0.6988], ["O", 0.2537, 0.4356, 0.7226], ["O", 0.1622, 0.8062, 0.9649], ["O", 0.1699, 0.3564, 0.9661], ["O", 0.2325, 0.6627, 0.735], ["O", 0.0832, 0.8026, 0.8616], ["Si", 0.7857, 0.1437, 0.6374], ["O", 0.3061, 0.0506, 0.8268], ["O", 0.2352, 0.9977, 0.648], ["O", 0.9846, 0.489, 0.9648], ["O", 0.998, 0.5071, 0.6052], ["O", 0.7546, 0.4316, 0.734], ["O", 0.6108, 0.663, 0.9158], ["O", 0.6647, 0.3202, 0.9643], ["O", 0.8043, 0.668, 0.606], ["O", 0.5535, 0.9401, 0.8079], ["La", 0.1194, 0.5479, 0.8685], ["O", 0.0035, 0.3071, 0.8766], ["O", 0.1249, 0.8211, 0.7156], ["La", 0.3509, 0.9512, 0.8733], ["O", 0.5167, 0.5213, 0.6059], ["O", 0.7955, 0.1374, 0.6043], ["O", 0.8287, 0.6899, 0.9657], ["O", 0.2554, 0.0784, 0.8882], ["O", 0.9651, 0.9887, 0.8683], ["O", 0.8006, 0.7012, 0.8659], ["La", 0.7687, 0.206, 0.7033], ["O", 0.466, 0.9653, 0.6069], ["Si", 0.2348, 0.7339, 0.9434], ["Si", 0.1597, 0.7622, 0.7432], ["O", 0.994, 0.0026, 0.9651], ["O", 0.3242, 0.6815, 0.9651], ["Si", 0.6532, 0.6862, 0.6847], ["O", 0.6417, 0.1089, 0.654], ["O", 0.9657, 0.8223, 0.9102], ["O", 0.513, 0.2644, 0.7973], ["O", 0.7503, 0.8551, 0.6911], ["O", 0.5386, 0.2205, 0.8544], ["O", 0.8514, 0.3766, 0.7801], ["La", 0.7328, 0.526, 0.9315], ["O", 0.1584, 0.348, 0.6051], ["O", 0.6236, 0.0927, 0.7357], ["Si", 0.644, 0.4329, 0.7099], ["O", 0.4877, 0.3962, 0.723], ["Si", 0.3256, 0.813, 0.6191], ["La", 0.089, 0.7561, 0.6702], ["O", 0.8443, 0.0432, 0.6491], ["Si", 0.6598, 0.6667, 0.6182], ["La", 0.9852, 0.3142, 0.9323], ["Si", 0.4812, 0.8095, 0.83], ["La", 0.5585, 0.6059, 0.8679], ["Si", 0.8905, 0.9995, 0.6784], ["O", 0.1686, 0.2502, 0.9176], ["O", 0.2503, 0.8736, 0.768], ["La", 0.7726, 0.1294, 0.8644], ["O", 0.6614, 0.8097, 0.6058], ["O", 0.5048, 0.6729, 0.8223], ["La", 0.1159, 0.7902, 0.8123], ["O", 0.825, 0.1621, 0.9668], ["O", 0.8968, 0.3185, 0.6442], ["O", 0.7945, 0.2947, 0.8314], ["O", 0.3549, 0.1493, 0.9666], ["O", 0.333, 0.6744, 0.605], ["O", 0.1974, 0.2233, 0.6514], ["O", 0.309, 0.5091, 0.8809], ["Si", 0.956, 0.8328, 0.8758], ["O", 0.5252, 0.3884, 0.8962], ["O", 0.0025, 0.6435, 0.7591], ["Si", 0.9, 0.4714, 0.7523], ["Si", 0.8668, 0.441, 0.628], ["O", 0.0216, 0.5487, 0.8219], ["La", 0.558, 0.5158, 0.7948], ["Si", 0.594, 0.2909, 0.8862], ["O", 0.1844, 0.8146, 0.6053], ["Si", 0.4296, 0.5136, 0.7264], ["O", 0.304, 0.7766, 0.6512], ["O", 0.0426, 0.0139, 0.6098], ["O", 0.3648, 0.1871, 0.6056], ["O", 0.5112, 0.4931, 0.9654], ["O", 0.7657, 0.0829, 0.9136], ["O", 0.4898, 0.5882, 0.7557], ["La", 0.7958, 0.8872, 0.931], ["O", 0.7088, 0.3532, 0.6093], ["O", 0.8841, 0.5548, 0.6507], ["O", 0.7767, 0.5368, 0.809], ["O", 0.7662, 0.3765, 0.8935], ["La", 0.5905, 0.0767, 0.9441], ["O", 0.1573, 0.604, 0.9205], ["O", 0.6386, 0.6559, 0.6514], ["La", 0.3602, 0.4958, 0.9312], ["O", 0.4914, 0.6169, 0.6979], ["O", 0.4002, 0.3487, 0.8349], ["O", 0.125, 0.5247, 0.6856]]}, "definitions": "The barrier for holes is the channel's valence edge less the insulator's, and that for electrons is the insulator's conduction edge less the channel's. By our own rule, the glass's valence edge passes over one filled level for every 20 anions, which in oxides usually puts it 0.2 to 0.7 eV under the highest, and with nitrogen can put it further. Its conduction edge passes over up to as many empty levels that are spread over fewer than ten atoms.", "run_times": ["r²SCAN and HSE06 on the channel's crystal (8 atoms): 8 s on 16 vCPUs (Intel Xeon).", "melt, quench and vibrations of the glass with PET-MAD, 6 runs (99 atoms): 2,179 to 2,580 s each on 4 vCPUs (AMD EPYC).", "r²SCAN relaxation of the glass in the DFT code, 6 runs (99 atoms): 121 to 336 s each on 16 vCPUs (AMD EPYC, Intel Xeon).", "levels of the glass in the DFT code, once with HSE06 and twice with dielectric-dependent PBE0, 6 runs (99 atoms): 197 to 767 s each on 16 vCPUs (AMD EPYC, Intel Xeon).", "melt and quench of the insulator on the channel with PET-MAD, 10 runs (279 atoms): 674 to 1,968 s each on 16 vCPUs (AMD EPYC, Intel Xeon).", "r²SCAN relaxation of the stack in the DFT code, 10 runs (375 atoms): 196 to 589 s each on 16 vCPUs (AMD EPYC, Intel Xeon)."]}